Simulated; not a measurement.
{"formula": "Rb2AgNp3S8", "space_group": "P1", "property": "band gap", "method": {"name": "HSE06, without phonons or spin–orbit coupling", "program": "dft", "known_error": "We have no test on such magnets, and in our tests on four magnetic dioxides of actinides HSE06 missed the measured gap by 0.3 eV on average."}, "notes": ["The least direct gap is taken within one spin.", "HSE06 with spin–orbit coupling isn't set up here for magnets.", "Spin–orbit coupling, which is left out, splits a partly filled f shell, and may change this gap markedly.", "Coordinates of k are in the reciprocal axes of the conventional cell.", "The remaining notes are on the crystal's structure and ground state.", "A partly filled 5f shell has several states in r²SCAN, and a calculation can end in one that is up to 0.1 eV per atom above the lowest, with another gap and another ranking of the magnetic orders. An order of the 5f electrons can distort a crystal far more here than it really does: in our tests it strained a cubic one by 3.5%.", "The ground state's moments on neptunium are the spins alone, without the orbital moments that spin–orbit coupling brings. The real moments on neptunium, and their order, may be quite different, or they may vanish.", "r²SCAN puts the filled 5f levels of neptunium too high and the empty ones too low, so the real gap may be much wider than r²SCAN's.", "r²SCAN+rVV10 can choose the wrong magnetic order, or give one to a crystal that really has none."], "caution": "The crystal's structure or ground state is in some doubt; see the notes after the results.", "values": {"band_gap_eV": 0.82, "gap_type": "indirect", "valence_top_at": "zone-boundary point k = (0.5, −0.5, 0.5)", "conduction_bottom_at": "zone-boundary point k = (0.5, 0, −0.5)", "least_direct_gap_eV": 0.89, "least_direct_gap_at": "zone-boundary point k = (0.5, −0.5, 0.5)", "band_gap_with_spin_orbit_eV": null}, "structure": {"cell": {"a": 7.861, "b": 7.936, "c": 8.073, "alpha": 103.75, "beta": 90.95, "gamma": 119.02}, "sites": [["Rb", "1a", 0, 0, 0], ["Rb", "1a", 0.3342, 0.676, 0.0106], ["Ag", "1a", 0.8656, 0.765, 0.486], ["Np", "1a", 0.4199, 0.3341, 0.5107], ["Np", "1a", 0.4215, 0.8402, 0.5198], ["Np", "1a", 0.916, 0.3343, 0.5088], ["S", "1a", 0.1125, 0.7229, 0.6893], ["S", "1a", 0.1375, 0.2549, 0.6945], ["S", "1a", 0.2217, 0.4442, 0.3233], ["S", "1a", 0.2314, 0.9548, 0.3346], ["S", "1a", 0.5992, 0.712, 0.7018], ["S", "1a", 0.6196, 0.2326, 0.7007], ["S", "1a", 0.685, 0.3915, 0.3092], ["S", "1a", 0.7195, 0.9429, 0.3342]], "relaxed_in": "r²SCAN+rVV10", "starting_structure": "a calculated one from the Alexandria database"}, "ground_state": {"method": "r²SCAN+rVV10", "program": "dft", "energy_above_hull_meV_per_atom": 113, "band_gap_eV": 0.39, "magnetic_order": "ferromagnetic", "kind_of_order_is_decided_in_this_method": false}, "notes_on_the_results": {"notes": ["Both edges belong to the majority spin.", "The remaining notes are on the crystal's structure and ground state.", "The crystal's relaxation began in space group R3m with 14 atoms in the primitive cell, and didn't keep that symmetry.", "The magnetic order is undecided, since an order that lay near or below parallel spins in rougher runs has no final run on this structure."]}, "run_times": {"this_property": ["HSE06 single point with band energies, 2 runs (14 atoms, 3×3×3 k-mesh, bands at 11 k-points, spin-polarised): 25 to 36 min each on 16 vCPUs (Intel Xeon).", "PBEsol+U single point, 2 runs (14 atoms, 8 k-points, spin-polarised): 51 s to 5.8 min each on 4 vCPUs (Intel Xeon).", "PBEsol+U search for the lowest filling of the orbitals (14 atoms, 8 k-points, spin-polarised, light settings): 7.9 min on 4 vCPUs (Intel Xeon).", "Together these used 17 vCPU-hours."]}}